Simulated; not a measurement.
{"formula": "V2WCr", "space_group": "P4/mmm", "property": "optical response and colour of a metal", "method": {"name": "r²SCAN", "program": "dft", "known_error": "In our tests on 21 metals, its reflectance near 633 nm missed the measured one by 4 percentage points in the median, but by 19 to 28 in copper, TiN and AuAl₂, and in an earlier test by 38 in VN."}, "notes": ["The spectrum is that of independent particles, without local fields or spin–orbit coupling. The free electrons' damping isn't calculated, but taken as 0.1 eV. The transitions between bands are smeared by 0.1 eV, and their lifetimes, which would smooth peaks and dips, are left out.", "A reflectance is a flat surface's at normal incidence, and the colour is that of its mirror reflection in daylight. They and ε are means over polarisations. The film is free-standing and has that mean ε, and the sunlight is AM1.5G. The sphere is far smaller than the wavelength, and a value for a range is a mean over photon energy. The dip is the lowest clear local minimum from 390 to 750 nm, and its place is only rough.", "These are the figures of the magnetic order that is given, and can change much with that order. The plasma energy and colour can be far off if the moments are false.", "The lowest plasmon is taken as the first energy at which ε₁ rises through zero with an ε₂ under 2, or under 5 if that zero is sharp. The strongest peak of energy loss can lie far higher. Over 8 eV ε₁ often grazes zero, so the plasmon can be many eV wide, and another zero could have counted. Its energy hasn't been tested against measurement.", "The remaining notes are on the crystal's structure and ground state.", "r²SCAN puts the magnetic metals Cr, Fe and Co too low in energy beside many of their compounds, so one that has been made can seem unstable, most of all where that element is among its competing phases.", "r²SCAN can give a metal moments that are too large, or that the real one lacks, and can choose the wrong order."], "structure": {"cell": {"a": 3.006, "c": 6.038}, "sites": [["V", "2g", 0, 0, 0.2584], ["W", "1c", 0.5, 0.5, 0], ["Cr", "1d", 0.5, 0.5, 0.5]], "relaxed_in": "r²SCAN", "starting_structure": "a calculated one from the Alexandria database"}, "values": {"unscreened_plasma_energy_of_free_electrons_eV": 5.67, "least_unscreened_plasma_energy_over_polarisations_eV": 4.24, "polarisation_of_plasmon_and_onset": "across c", "lowest_plasmon_eV": 11.83, "interband_onset_eV": null, "reflectance_percent": {"450 nm": 58, "550 nm": 59, "633 nm": 57, "650 nm": 57}, "permittivity_at_633_nm": {"ε1": 8.2, "ε2": 31}, "dip_in_reflectance": {"wavelength_nm": 690, "reflectance_percent": 57}, "interband_ε2": {"0.5 eV": 49, "0.75 eV": 35, "1 eV": 29, "1.25 eV": 29, "1.5 eV": 29, "2 eV": 31, "3 eV": 25, "5 eV": 14}, "colour_CIELAB": {"L*": 81, "a*": -1, "b*": 0, "C*": 1}, "sunlight_absorbed_by_an_opaque_piece_percent": 38, "daylight_through_a_10_nm_film_percent": 13, "width_of_hyperbolic_range_eV": 0.0, "absorption_of_a_small_sphere_in_water_um2_per_um3": {"400 to 700 nm": 8.9, "700 to 1350 nm": 4.5}, "mean_interband_ε2_from_800_to_2500_nm": 33}, "ground_state": {"method": "r²SCAN", "program": "dft", "energy_above_hull_meV_per_atom": 43, "magnetic_order": "antiferromagnetic"}, "notes_on_the_results": {"notes": ["The free electrons' plasma energy is 5.67 eV (6.3 across c and 4.2 along c). The plasmon is given for light polarised across c, where the crystal conducts best. That polarisation's ε₁ first rises through zero at 1.28 eV, but with an ε₂ of 30 that is too damped to count as a plasmon. The lowest zero that is sharp, or has little loss, is the plasmon at 11.83 eV.", "For light polarised across c, the ε₂ of the transitions between bands is already over 1 at 0.3 eV, the lowest energy that is looked at, so no onset is given. A clear window, in which it stays under 1 just above the plasmon, is looked for only where the plasmon lies under 5 eV.", "The absorption of a small sphere of it in water has no strong, clear peak between 0.5 and 5 eV, but rises to 31 μm² per μm³ by 5 eV. The sphere's plasmon needs ε₁ near −3.5 and a small ε₂.", "From 2.47 eV to 3.18 eV, ε₁ is negative for one polarisation and positive for another, and that is the widest of several such stretches. But to count as hyperbolic it has to be larger in size than ε₂ in both, and no such range is 0.05 eV wide. Within that stretch it comes nearest at 2.94 eV, where ε is −1.5 + 25i across c and 1.5 + 25i along c."]}, "run_times": {"this_property": ["r²SCAN single point with independent-particle optics (8 atoms, 1,936 k-points, 484-point k-mesh for the optics, 131 bands, k·p interpolation between the k-points, spin-polarised): 87 s on 16 vCPUs (Intel Xeon)."]}}